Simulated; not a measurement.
{"formula": "SrV4O9", "space_group": "P4/n", "property": "phonon spectrum", "method": {"name": "harmonic phonons by finite displacements in r²SCAN+U", "program": "The DFT code for the forces and phonopy 4.13 for the interpolation, with our own scripts for the force constants and sums", "known_error": "In our tests of r²SCAN on magnetic insulators, mostly with a U, the highest optical frequency at Γ, without any longitudinal shift, was typically 1% from the measured one and at worst 35% (17 crystals), and the entropy, which lacks the spins' part, up to 22% too low (4)."}, "notes": ["The force constants are from frozen waves at 6 distinct wavevectors, on a superlattice that is at least 10 Å across.", "The LO–TO splitting is from Born charges and ε∞ found by perturbation theory with PBEsol+U, on the crystal as relaxed in PBEsol+U, with a U of 2.4 eV on V, so the longitudinal modes and the highest frequency are less sure than the rest.", "The optical frequencies at Γ are without the shift of the longitudinal modes.", "The sums over the modes are given whether or not the crystal survives to each temperature, and leave out anharmonicity, thermal expansion and the spins' part.", "An instability between the calculated wavevectors could be missed, as could a weak one to a uniform strain.", "The Debye temperature is that of a Debye spectrum with the same mean frequency, and can lie far from the usual one, which rests on the sound waves.", "The dispersion's lines are in the reciprocal axes of the conventional cell, and run from Γ up to the wave that doubles the primitive cell. A point with * is interpolated, which is least sure for the lowest branches, and can make a real mode imaginary. At ζ = 0 the longitudinal modes have their shift for that direction.", "The remaining notes are on the crystal's structure and ground state.", "r²SCAN+U can choose the wrong magnetic order, or give one to a crystal that really has none.", "A U can give moments to a compound with one d electron that really has none, as it does the metal SrVO₃, and VO₂, whose ions really pair."], "caution": "The crystal's structure or ground state is in some doubt; see the notes after the results.", "values": {"has_imaginary_modes": false, "highest_frequency_cm-1": 1072, "optical_frequencies_at_gamma_cm-1": [99, 99, 106, 106, 118, 122, 124, 138, 154, 154, 158, 158, 167, 167, 172, 179, 198, 198, 205, 207, 207, 217, 235, 238, 238, 244, 254, 254, 260, 263, 267, 286, 291, 291, 310, 329, 329, 329, 340, 340, 340, 343, 357, 376, 379, 380, 408, 408, 415, 431, 431, 438, 483, 483, 492, 492, 492, 495, 513, 529, 540, 544, 544, 560, 560, 594, 648, 648, 652, 680, 686, 690, 690, 980, 982, 982, 991, 995, 1000, 1000, 1035], "highest_longitudinal_frequency_at_gamma_cm-1": 1072, "frequencies_at_zone_boundary_cm-1": {"A": [38, 38, 91, 91, 116, 116, 117, 117, 132, 132, 135, 135, 141, 141, 171, 171, 173, 173, 183, 183, 188, 188, 206, 206, 224, 224, 235, 235, 236, 236, 246, 246, 276, 276, 286, 286, 312, 312, 314, 314, 337, 337, 338, 338, 347, 347, 367, 367, 402, 402, 404, 404, 441, 441, 454, 454, 462, 462, 504, 504, 520, 520, 541, 541, 560, 560, 577, 577, 626, 626, 634, 634, 651, 651, 674, 674, 992, 992, 1012, 1012, 1020, 1020, 1033, 1033], "R": [57, 57, 92, 92, 111, 111, 119, 119, 127, 127, 133, 133, 142, 142, 155, 155, 164, 164, 185, 185, 188, 188, 211, 211, 220, 220, 230, 230, 243, 243, 260, 260, 274, 274, 286, 286, 294, 294, 324, 324, 335, 335, 342, 342, 363, 363, 374, 374, 384, 384, 416, 416, 429, 429, 461, 461, 479, 479, 482, 482, 531, 531, 536, 536, 554, 554, 572, 572, 611, 611, 639, 639, 660, 660, 674, 674, 994, 994, 1002, 1002, 1018, 1018, 1046, 1046], "X": [61, 61, 67, 67, 102, 102, 118, 118, 133, 133, 141, 141, 153, 153, 159, 159, 170, 170, 192, 192, 200, 200, 212, 212, 229, 229, 237, 237, 248, 248, 255, 255, 275, 275, 277, 277, 289, 289, 325, 325, 334, 334, 340, 340, 362, 362, 374, 374, 382, 382, 420, 420, 431, 431, 463, 463, 479, 479, 484, 484, 531, 531, 536, 536, 556, 556, 574, 574, 640, 640, 662, 662, 689, 689, 703, 703, 980, 980, 989, 989, 994, 994, 1023, 1023], "Z": [70, 70, 81, 88, 88, 113, 113, 120, 120, 123, 138, 138, 138, 139, 139, 156, 156, 165, 183, 183, 186, 191, 208, 219, 223, 223, 234, 234, 234, 255, 261, 261, 268, 272, 289, 295, 295, 325, 325, 327, 327, 337, 337, 342, 348, 362, 377, 384, 387, 405, 405, 413, 429, 429, 434, 483, 483, 490, 490, 492, 493, 512, 528, 542, 545, 545, 558, 558, 595, 643, 648, 648, 656, 664, 664, 677, 996, 997, 1003, 1003, 1004, 1004, 1049, 1072], "M": [78, 78, 89, 89, 98, 98, 112, 112, 112, 112, 149, 149, 153, 153, 167, 167, 170, 170, 196, 196, 198, 198, 219, 219, 232, 232, 237, 237, 244, 244, 244, 244, 270, 270, 282, 282, 313, 313, 317, 317, 329, 329, 331, 331, 346, 346, 369, 369, 407, 407, 407, 407, 441, 441, 457, 457, 463, 463, 504, 504, 520, 520, 542, 542, 557, 557, 577, 577, 645, 645, 666, 666, 685, 685, 696, 696, 979, 979, 982, 982, 1013, 1013, 1013, 1013]}, "dispersion_cm-1": {"(ζ, 0, 0)": {"ζ = 0": [0, 0, 0, 99, 99, 106, 108, 118, 122, 124, 138, 154, 158, 158, 159, 167, 167, 172, 179, 198, 199, 205, 207, 207, 217, 235, 238, 238, 244, 254, 259, 260, 263, 267, 286, 291, 291, 310, 329, 329, 331, 340, 340, 340, 343, 357, 376, 379, 380, 408, 408, 415, 431, 432, 438, 483, 489, 492, 492, 493, 495, 513, 529, 540, 544, 560, 560, 594, 644, 648, 652, 680, 686, 690, 690, 698, 980, 982, 988, 991, 995, 1000, 1000, 1035], "ζ = 1/4*": [31, 35, 67, 89, 91, 98, 110, 123, 124, 133, 133, 153, 154, 159, 161, 164, 165, 171, 183, 197, 202, 205, 206, 210, 218, 236, 236, 240, 241, 255, 257, 257, 265, 269, 286, 287, 300, 302, 308, 329, 329, 338, 339, 347, 355, 364, 372, 373, 377, 401, 412, 418, 429, 433, 449, 475, 480, 482, 483, 494, 514, 520, 540, 542, 543, 558, 564, 587, 643, 647, 652, 673, 683, 693, 698, 701, 979, 985, 986, 990, 992, 998, 1010, 1032], "ζ = 1/2": [61, 61, 67, 67, 102, 102, 118, 118, 133, 133, 141, 141, 153, 153, 159, 159, 170, 170, 192, 192, 200, 200, 212, 212, 229, 229, 237, 237, 248, 248, 255, 255, 275, 275, 277, 277, 289, 289, 325, 325, 334, 334, 340, 340, 362, 362, 374, 374, 382, 382, 420, 420, 431, 431, 463, 463, 479, 479, 484, 484, 531, 531, 536, 536, 556, 556, 574, 574, 640, 640, 662, 662, 689, 689, 703, 703, 980, 980, 989, 989, 994, 994, 1023, 1023]}, "(ζ, ζ, 0)": {"ζ = 0": [0, 0, 0, 99, 99, 106, 108, 118, 122, 124, 138, 154, 158, 158, 159, 167, 167, 172, 179, 198, 199, 205, 207, 207, 217, 235, 238, 238, 244, 254, 259, 260, 263, 267, 286, 291, 291, 310, 329, 329, 331, 340, 340, 340, 343, 357, 376, 379, 380, 408, 408, 415, 431, 432, 438, 483, 489, 492, 492, 493, 495, 513, 529, 540, 544, 560, 560, 594, 644, 648, 652, 680, 686, 690, 690, 698, 980, 982, 988, 991, 995, 1000, 1000, 1035], "ζ = 1/4*": [44, 54, 84, 85, 92, 103, 104, 121, 125, 130, 131, 150, 155, 157, 161, 163, 169, 172, 186, 199, 201, 203, 208, 216, 219, 229, 238, 239, 244, 252, 252, 256, 266, 270, 281, 294, 303, 303, 305, 321, 329, 334, 341, 347, 348, 362, 371, 376, 379, 400, 409, 421, 430, 442, 451, 461, 468, 485, 492, 498, 516, 521, 542, 543, 550, 555, 571, 582, 645, 647, 655, 671, 681, 687, 700, 702, 979, 983, 983, 986, 996, 1007, 1009, 1029], "ζ = 1/2": [78, 78, 89, 89, 98, 98, 112, 112, 112, 112, 149, 149, 153, 153, 167, 167, 170, 170, 196, 196, 198, 198, 219, 219, 232, 232, 237, 237, 244, 244, 244, 244, 270, 270, 282, 282, 313, 313, 317, 317, 329, 329, 331, 331, 346, 346, 369, 369, 407, 407, 407, 407, 441, 441, 457, 457, 463, 463, 504, 504, 520, 520, 542, 542, 557, 557, 577, 577, 645, 645, 666, 666, 685, 685, 696, 696, 979, 979, 982, 982, 1013, 1013, 1013, 1013]}, "(0, 0, ζ)": {"ζ = 0": [0, 0, 0, 99, 99, 106, 106, 118, 122, 125, 138, 154, 154, 158, 167, 167, 172, 179, 182, 198, 198, 205, 207, 207, 217, 235, 238, 238, 244, 254, 254, 260, 263, 267, 286, 291, 291, 311, 329, 329, 329, 340, 340, 340, 343, 357, 376, 379, 380, 408, 408, 415, 431, 431, 438, 483, 483, 492, 492, 493, 509, 513, 529, 543, 544, 544, 560, 560, 594, 648, 648, 652, 680, 686, 690, 690, 980, 982, 982, 991, 1000, 1000, 1035, 1072], "ζ = 1/4*": [43, 47, 47, 87, 87, 115, 117, 117, 125, 137, 138, 142, 142, 148, 156, 156, 160, 177, 184, 188, 188, 196, 214, 217, 217, 232, 234, 236, 236, 258, 258, 258, 265, 271, 287, 293, 293, 317, 327, 327, 330, 338, 338, 341, 345, 361, 373, 384, 384, 407, 407, 413, 430, 430, 436, 483, 483, 491, 491, 493, 501, 512, 528, 542, 545, 545, 559, 559, 595, 647, 647, 647, 670, 677, 677, 679, 989, 992, 992, 994, 1003, 1003, 1042, 1072], "ζ = 1/2": [70, 70, 81, 88, 88, 113, 113, 120, 120, 123, 138, 138, 138, 139, 139, 156, 156, 165, 183, 183, 186, 191, 208, 219, 223, 223, 234, 234, 234, 255, 261, 261, 268, 272, 289, 295, 295, 325, 325, 327, 327, 337, 337, 342, 348, 362, 377, 384, 387, 405, 405, 413, 429, 429, 434, 483, 483, 490, 490, 492, 493, 512, 528, 542, 545, 545, 558, 558, 595, 643, 648, 648, 656, 664, 664, 677, 996, 997, 1003, 1003, 1004, 1004, 1049, 1072]}}, "density_of_states": {"bin_width_cm-1": 100, "percent_of_modes": [6, 20, 18, 15, 12, 10, 9, 0, 0, 4, 5]}, "mean_frequency_cm-1": 399, "mean_frequency_by_element_cm-1": {"Sr": 141, "V": 359, "O": 445}, "debye_temperature_of_the_mean_frequency_K": 765, "widest_gap_cm-1": 272, "branch_groups": [{"branches": 76, "range_cm-1": [0, 706], "kinetic_energy_percent": {"O": 63, "V": 29}}, {"branches": 8, "range_cm-1": [978, 1072], "kinetic_energy_percent": {"O": 75, "V": 25}}], "zero_point_energy_meV_per_atom": 74.1, "vibrational_free_energy_meV_per_atom": {"50 K": 74, "100 K": 73, "200 K": 64, "298 K": 48, "600 K": -34, "1000 K": -197}, "vibrational_entropy_J_per_K_mol_atoms": {"50 K": 1.2, "100 K": 4.4, "200 K": 11.9, "298 K": 18.5, "600 K": 32.9, "1000 K": 44.9}, "isochoric_heat_capacity_J_per_K_mol_atoms": {"50 K": 2.6, "100 K": 7.4, "200 K": 14.4, "298 K": 18.2, "600 K": 22.6, "1000 K": 24.0}, "isochoric_specific_heat_at_298_K_J_per_g_K": 0.586, "mean_on_site_force_constant_N_per_m": {"Sr": 121, "V": 569, "O": 250}, "rms_displacement_along_one_axis_at_298_K_Å": {"Sr": 0.088, "V": 0.077, "O": 0.1}, "rms_displacement_along_one_axis_at_0_K_Å": {"Sr": 0.041, "V": 0.039, "O": 0.06}, "rms_displacement_by_axis_at_298_K_Å": {"Sr": {"c": 0.09, "perpendicular to c": 0.088}, "V": {"c": 0.098, "perpendicular to c": 0.064}, "O": {"c": 0.11, "perpendicular to c": 0.095}}}, "structure": {"origin_choice": 2, "cell": {"a": 8.352, "c": 5.331}, "sites": [["Sr", "2c", 0.25, 0.25, 0.3546], ["V", "8g", 0.0373, 0.6589, 0.1205], ["O", "2a", 0.25, 0.75, 0], ["O", "8g", 0.0065, 0.6739, 0.4171], ["O", "8g", 0.0421, 0.1426, 0.0314]], "relaxed_in": "r²SCAN+U (U = 1 eV on V)", "starting_structure": "a measured one from the Crystallography Open Database"}, "ground_state": {"method": "r²SCAN+U", "program": "dft", "energy_above_hull_meV_per_atom": 17, "magnetic_order": "antiferromagnetic", "kind_of_order_is_decided_in_this_method": false}, "notes_on_the_results": {"notes": ["The zone's boundary is listed only where a wave doubles the cell. The softest mode there has 40% of its kinetic energy on V, 33% on O and 27% on Sr.", "The forces are those of its calculated antiferromagnetic order at 0 K.", "The remaining notes are on the crystal's structure and ground state.", "The magnetic order is undecided, since the lowest states are too close to rank with confidence."]}, "run_times": {"this_property": ["r²SCAN+U single point, 98 runs (spin-polarised): from 22 s (28 atoms, 64 k-points) to 4.7 min (56 atoms, 32 k-points) on 16 vCPUs, summing to 2.6 h.", "PBEsol+U single point, 3 runs (28 atoms, spin-polarised): from 15 s (24 k-points) to 70 s (128 k-points) on 4 vCPUs, summing to 1.8 min.", "PBEsol+U search for the lowest filling of the orbitals (28 atoms, 8 k-points, spin-polarised, light settings): 19 s on 4 vCPUs (Intel Xeon 6975P-C).", "PBEsol+U relaxation (28 atoms, 24 k-points, spin-polarised, 5 steps): 35 s on 4 vCPUs (Intel Xeon 6975P-C).", "PBEsol+U single point with band energies, 2 runs (28 atoms, 128 k-points, spin-polarised): 72 s (bands at 70 k-points) and 2.8 min (bands at 78 k-points) on 4 vCPUs.", "PBEsol+U DFPT permittivity and Born charges with their ground state (28 atoms, 54 k-points, 96-point k-mesh for the field's response in a reduced basis, spin-polarised): 7.9 min on 16 vCPUs (AMD EPYC).", "phonopy, phonon spectrum and thermal properties from given force constants (28 atoms): 9 s on 4 vCPUs (Intel Xeon).", "phonopy, phonon density of states from given force constants (28 atoms): 3 s on 4 vCPUs (AMD EPYC).", "phonopy, phonon dispersion from given force constants (28 atoms): 2 s on 4 vCPUs (AMD EPYC).", "Together these used 45 vCPU-hours."]}}